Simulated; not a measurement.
{"material": "HfIr₃ on ZnO(10-10)", "family": "contacts to zinc oxide and gallium oxide", "design": {"semiconductor": "ZnO", "face": "(10-10)", "contact": "HfIr3"}, "name": "HfIr₃ on ZnO(10-10)", "semiconductor": "ZnO", "semiconductor_face": "(10-10)", "contact": "HfIr3", "contact_structure": "relaxed from COD 1522740", "contact_space_group": "Pm-3m", "spin": "none, so any magnetic order is left out", "terminating_element": null, "segregated_element": null, "method": "Periodic cells of alternating semiconductor and contact, each with two interfaces and its own orientation of the contact, which takes the strain. The learned potential PET-MAD chose each cell's endings and arrangement. Our DFT code then relaxed all but the semiconductor's middle in r²SCAN (PAW, 480 eV). A barrier joins r²SCAN's Fermi level to the bulk's HSE06 band edges through the electrostatic potential in that middle, with spin–orbit coupling in the valence edge. It and the interface energy are means of the cell's two interfaces. The interface energy is against the bulk semiconductor and the strained contact, whose strain energy is the learned potential's, at the chemical potentials given, and against the pure element for any added atoms. A relaxation has settled once its forces are under 0.12 eV/Å and the next step promises under 0.03 eV, or once they are under 0.35 eV/Å and two steps have gained under 0.03 eV.", "check_against_measurements": {"summary": "This method failed its comparison with measurements on such contacts. Against published electron barriers of 28 contacts on ZnO and β-Ga₂O₃, it was 0.57 eV off (root mean square), and 0.28 eV too low on average. The difference between two contacts was 0.75 eV off, which is worse than the 0.25 eV of predicting none, as it makes barriers vary with the metal far more than measured ones do. Compounds and interface energies are unchecked. That comparison came before the search was made to favour stoichiometric faces, and a rerun of most of its cases was still worse than predicting none. The calculated gaps of ZnO and β-Ga₂O₃ are only 2.50 and 4.19 eV, against a measured 3.35 (as quoted in Allen's thesis, University of Canterbury, 2008) and 4.88 (as quoted by Mock et al., Physical Review B 96, 245205, 2017), so hole barriers are probably too low. So these values are this method's, and aren't known to be a real contact's.", "properties": {}}, "notes": ["every interface is clean and at 0 K; the search lets the outer 3 to 4 Å of each crystal mix, which for a reactive metal can take up most or all of the contact, as that may be only 11 Å thick", "the search is short and can miss the lowest arrangement, and the barriers have no image lowering or band bending", "the k-mesh is shifted to leave out the zone's centre, so states at a band's very edge aren't sampled; a negative barrier means that the Fermi level lies in the band, and its size is rough", "VASP supplied the band edges' small steps from the k-mesh to the true extrema, and the spin–orbit shift"], "caution": "Some of these results are doubtful; see the notes after them.", "electron_barrier_eV": -0.04, "hole_barrier_eV": 2.54, "hse06_band_gap_eV": 2.5, "interface_energy_J_per_m2": -0.36, "values_are": "means over the cells", "cells_without_a_result": 0, "barrier_standard_error_eV": 0.53, "barrier_standard_error_is": "from the difference between a cell's two interfaces", "chemical_potentials_against_the_elements_eV": {"Zn": -1.64, "O": -1.64, "Hf": -1.7, "Ir": -0.57}, "cells": [{"contact_face": "(111)", "contact_strains_percent": [0.6, -6.3], "area_angstrom2": 50.8, "formula": "Hf14Ir32O48Zn43", "electron_barrier_eV": -0.04, "hole_barrier_eV": 2.54, "interface_energy_J_per_m2": -0.36, "rough_electron_barriers_at_the_semiconductors_upper_and_lower_faces_from_the_field_in_its_middle_eV": [0.48, -0.57], "k_mesh": [6, 4, 1], "largest_force_eV_per_angstrom": 0.078, "relaxation_settled": true, "thickest_mixed_layer_angstrom": 2.1, "contact_atoms": 46, "contact_atoms_over_3.6_angstrom_from_the_semiconductors": 26, "structure_from_the_learned_potential": {"lattice_angstrom": [[0.0, 5.226, 0.0], [-9.716, 0.0, 0.0], [-0.993, 3.253, 35.559]], "species": ["Hf", "Hf", "Ir", "Ir", "Ir", "Ir", "Ir", "Ir", "Ir", "Ir", "Ir", "Ir", "Hf", "Ir", "Ir", "Hf", "Zn", "Zn", "Zn", "O", "Hf", "O", "O", "O", "O", "O", "Zn", "Hf", "Zn", "Zn", "Zn", "O", "O", "O", "O", "O", "O", "Zn", "Zn", "Zn", "Zn", "O", "Zn", "O", "Zn", "O", "Zn", "O", "Zn", "O", "Zn", "O", "Zn", "O", "Zn", "O", "Zn", "O", "Zn", "O", "Zn", "O", "Zn", "O", "Zn", "O", "Zn", "O", "Zn", "O", "Zn", "O", "Zn", "O", "Zn", "O", "Zn", "O", "Zn", "O", "Zn", "O", "Zn", "O", "Zn", "O", "Zn", "O", "Zn", "O", "Zn", "O", "Zn", "O", "Zn", "O", "Zn", "O", "Zn", "O", "O", "O", "Zn", "Zn", "Zn", "O", "O", "O", "Hf", "Hf", "Ir", "O", "Ir", "Hf", "Ir", "Ir", "Hf", "Ir", "Ir", "Ir", "Ir", "Hf", "Hf", "Ir", "Ir", "Ir", "Ir", "Ir", "Ir", "Hf", "Hf", "Ir", "Ir", "Ir", "Ir", "Ir", "Ir"], "cartesian_positions_angstrom": [[-1.796, 4.329, -15.415], [-6.668, 1.716, -15.374], [-4.233, 3.035, -15.365], [-9.081, 0.437, -15.319], [-4.211, 0.424, -15.346], [-1.742, 1.72, -15.319], [-9.078, 3.026, -15.312], [-6.637, 4.344, -15.322], [-0.229, 4.44, -13.144], [-2.679, 3.045, -13.132], [-5.12, 1.74, -13.113], [-7.528, 3.014, -13.089], [-5.088, 4.357, -13.086], [-2.576, 0.427, -13.032], [-7.556, 0.449, -12.913], [-0.26, 1.876, -12.518], [-3.537, 1.297, -10.984], [-1.991, 4.226, -10.926], [-6.512, 1.52, -10.845], [-0.364, 2.96, -10.693], [-8.251, 4.286, -10.58], [-4.821, 2.201, -9.978], [-7.588, 2.667, -9.663], [-6.456, 5.079, -9.505], [-3.382, 4.93, -9.521], [-9.446, 0.164, -9.386], [-9.376, 2.048, -9.085], [-4.979, 3.73, -8.903], [-3.108, 5.257, -7.551], [-6.619, 0.158, -7.485], [-0.01, 5.035, -7.463], [-3.418, 3.224, -7.453], [-0.008, 3.073, -7.458], [-6.284, 3.33, -7.297], [-4.844, 0.56, -6.65], [-1.584, 0.6, -6.584], [-8.166, 0.657, -6.54], [-1.709, 2.6, -6.588], [-8.009, 2.658, -6.544], [-4.812, 2.47, -6.294], [-4.859, 0.011, -4.675], [-4.854, 3.28, -4.58], [-1.616, -0.006, -4.652], [-1.631, 3.236, -4.727], [-8.102, 0.01, -4.639], [-8.092, 3.259, -4.688], [-6.478, 2.62, -3.74], [-6.478, 0.64, -3.74], [-3.239, 2.62, -3.74], [-3.239, 0.64, -3.74], [0.0, 2.62, -3.74], [0.0, 0.64, -3.74], [-3.239, 0.008, -1.87], [-3.239, 3.253, -1.87], [0.0, 0.008, -1.87], [0.0, 3.253, -1.87], [-6.478, 0.008, -1.87], [-6.478, 3.253, -1.87], [-4.858, 2.62, -0.935], [-4.858, 0.64, -0.935], [-1.619, 2.62, -0.935], [-1.619, 0.64, -0.935], [-8.097, 2.62, -0.935], [-8.097, 0.64, -0.935], [-1.619, 0.008, 0.935], [-1.619, 3.253, 0.935], [-8.097, 0.008, 0.935], [-8.097, 3.253, 0.935], [-4.858, 0.008, 0.935], [-4.858, 3.253, 0.935], [-3.239, 2.62, 1.87], [-3.239, 0.64, 1.87], [0.0, 2.62, 1.87], [0.0, 0.64, 1.87], [-6.478, 2.62, 1.87], [-6.478, 0.64, 1.87], [0.0, 0.008, 3.74], [0.0, 3.253, 3.74], [-6.478, 0.008, 3.74], [-6.478, 3.253, 3.74], [-3.239, 0.008, 3.74], [-3.239, 3.253, 3.74], [-1.623, 2.632, 4.69], [-1.621, 0.639, 4.704], [-8.095, 2.599, 4.617], [-8.106, 0.627, 4.668], [-4.853, 2.617, 4.65], [-4.856, 0.639, 4.68], [-8.139, 5.204, 6.52], [-8.092, 3.238, 6.464], [-1.652, 5.23, 6.558], [-4.796, 3.273, 6.501], [-4.863, 5.248, 6.55], [-1.609, 3.237, 6.608], [-6.463, 2.643, 7.354], [-6.527, 0.673, 7.422], [-9.665, 2.556, 7.423], [-0.019, 0.583, 7.541], [-3.249, 2.651, 7.524], [-3.248, 0.665, 7.543], [-6.153, 3.384, 9.108], [-9.164, 3.278, 9.172], [-6.56, 5.271, 9.25], [-0.265, -0.196, 9.338], [-3.223, 0.167, 9.437], [-3.469, 3.341, 9.43], [-7.855, 0.61, 10.638], [-4.964, 0.839, 10.152], [-5.067, 2.723, 10.598], [-8.899, 2.352, 10.882], [-2.063, 3.318, 10.98], [-7.075, 3.265, 11.46], [-1.506, 0.86, 11.196], [-7.546, 5.045, 12.574], [-0.264, 3.729, 13.053], [-2.695, 4.962, 13.228], [-2.681, 2.343, 13.371], [-5.045, 3.679, 13.445], [-5.168, 1.057, 13.38], [-7.506, 2.452, 13.414], [-0.146, 1.098, 13.411], [-5.93, 2.357, 15.664], [-1.081, 4.97, 15.571], [-5.97, 4.977, 15.636], [-1.06, 2.368, 15.623], [-8.324, 1.045, 15.573], [-3.486, 3.659, 15.641], [-8.37, 3.7, 15.595], [-3.497, 1.035, 15.624], [-4.35, 4.982, 17.919], [-9.206, 2.374, 17.908], [-4.357, 2.371, 17.916], [-9.226, 4.987, 17.916], [-6.792, 3.682, 17.916], [-1.918, 1.063, 17.884], [-6.78, 1.065, 17.944], [-1.92, 3.686, 17.9]]}, "structure_relaxed_in_r2scan": {"lattice_angstrom": [[0.0, 5.226, 0.0], [-9.716, 0.0, 0.0], [-1.077, 3.205, 35.614]], "species": ["Hf", "Hf", "Ir", "Ir", "Ir", "Ir", "Ir", "Ir", "Ir", "Ir", "Ir", "Ir", "Hf", "Ir", "Ir", "Hf", "Zn", "Zn", "Zn", "O", "Hf", "O", "O", "O", "O", "O", "Zn", "Hf", "Zn", "Zn", "Zn", "O", "O", "O", "O", "O", "O", "Zn", "Zn", "Zn", "Zn", "O", "Zn", "O", "Zn", "O", "Zn", "O", "Zn", "O", "Zn", "O", "Zn", "O", "Zn", "O", "Zn", "O", "Zn", "O", "Zn", "O", "Zn", "O", "Zn", "O", "Zn", "O", "Zn", "O", "Zn", "O", "Zn", "O", "Zn", "O", "Zn", "O", "Zn", "O", "Zn", "O", "Zn", "O", "Zn", "O", "Zn", "O", "Zn", "O", "Zn", "O", "Zn", "O", "Zn", "O", "Zn", "O", "Zn", "O", "O", "O", "Zn", "Zn", "Zn", "O", "O", "O", "Hf", "Hf", "Ir", "O", "Ir", "Hf", "Ir", "Ir", "Hf", "Ir", "Ir", "Ir", "Ir", "Hf", "Hf", "Ir", "Ir", "Ir", "Ir", "Ir", "Ir", "Hf", "Hf", "Ir", "Ir", "Ir", "Ir", "Ir", "Ir"], "cartesian_positions_angstrom": [[-1.76, 4.398, -15.424], [-6.626, 1.792, -15.383], [-4.204, 3.108, -15.386], [-9.058, 0.51, -15.346], [-4.195, 0.493, -15.36], [-1.731, 1.779, -15.322], [-9.056, 3.087, -15.309], [-6.627, 4.418, -15.328], [-0.214, 4.502, -13.16], [-2.673, 3.117, -13.184], [-5.113, 1.824, -13.1], [-7.484, 3.084, -13.066], [-5.081, 4.435, -13.099], [-2.57, 0.48, -13.003], [-7.53, 0.518, -12.938], [-0.233, 1.928, -12.634], [-3.647, 1.152, -10.954], [-1.846, 4.348, -10.943], [-6.519, 1.564, -10.85], [-0.37, 2.959, -10.753], [-8.245, 4.294, -10.588], [-4.829, 2.145, -9.883], [-7.631, 2.662, -9.647], [-6.466, 5.054, -9.504], [-3.358, 4.916, -9.484], [-9.501, 0.147, -9.404], [-9.434, 2.047, -9.144], [-4.955, 3.722, -8.896], [-3.114, 5.284, -7.539], [-6.618, 0.177, -7.513], [-0.01, 5.03, -7.487], [-3.417, 3.246, -7.416], [-0.021, 3.067, -7.476], [-6.282, 3.356, -7.287], [-4.854, 0.577, -6.633], [-1.577, 0.606, -6.58], [-8.167, 0.658, -6.552], [-1.707, 2.607, -6.59], [-8.016, 2.663, -6.581], [-4.825, 2.487, -6.284], [-4.86, 0.01, -4.69], [-4.854, 3.286, -4.557], [-1.616, -0.004, -4.662], [-1.629, 3.238, -4.716], [-8.1, 0.008, -4.659], [-8.093, 3.254, -4.698], [-6.478, 2.62, -3.74], [-6.478, 0.64, -3.74], [-3.239, 2.62, -3.74], [-3.239, 0.64, -3.74], [0.0, 2.62, -3.74], [0.0, 0.64, -3.74], [-3.239, 0.008, -1.87], [-3.239, 3.253, -1.87], [0.0, 0.008, -1.87], [0.0, 3.253, -1.87], [-6.478, 0.008, -1.87], [-6.478, 3.253, -1.87], [-4.858, 2.62, -0.935], [-4.858, 0.64, -0.935], [-1.619, 2.62, -0.935], [-1.619, 0.64, -0.935], [-8.097, 2.62, -0.935], [-8.097, 0.64, -0.935], [-1.619, 0.008, 0.935], [-1.619, 3.253, 0.935], [-8.097, 0.008, 0.935], [-8.097, 3.253, 0.935], [-4.858, 0.008, 0.935], [-4.858, 3.253, 0.935], [-3.239, 2.62, 1.87], [-3.239, 0.64, 1.87], [0.0, 2.62, 1.87], [0.0, 0.64, 1.87], [-6.478, 2.62, 1.87], [-6.478, 0.64, 1.87], [0.0, 0.008, 3.74], [0.0, 3.253, 3.74], [-6.478, 0.008, 3.74], [-6.478, 3.253, 3.74], [-3.239, 0.008, 3.74], [-3.239, 3.253, 3.74], [-1.626, 2.636, 4.708], [-1.624, 0.647, 4.682], [-8.094, 2.601, 4.628], [-8.1, 0.633, 4.643], [-4.851, 2.618, 4.672], [-4.857, 0.638, 4.684], [-8.105, 5.208, 6.504], [-8.075, 3.245, 6.464], [-1.671, 5.246, 6.549], [-4.784, 3.28, 6.513], [-4.842, 5.255, 6.58], [-1.626, 3.253, 6.607], [-6.455, 2.647, 7.38], [-6.516, 0.678, 7.426], [-9.67, 2.581, 7.42], [0.0, 0.612, 7.435], [-3.25, 2.662, 7.585], [-3.241, 0.673, 7.556], [-6.167, 3.394, 9.127], [-9.246, 3.317, 9.171], [-6.533, 5.284, 9.273], [-0.315, -0.105, 9.229], [-3.111, 0.238, 9.508], [-3.441, 3.328, 9.498], [-7.791, 0.663, 10.66], [-4.923, 0.86, 10.13], [-5.068, 2.721, 10.612], [-8.919, 2.377, 10.858], [-1.988, 3.263, 11.014], [-7.092, 3.288, 11.485], [-1.369, 0.624, 11.308], [-7.543, 5.074, 12.563], [-0.272, 3.81, 13.032], [-2.77, 4.968, 13.311], [-2.666, 2.339, 13.33], [-5.06, 3.675, 13.429], [-5.186, 1.064, 13.439], [-7.512, 2.487, 13.448], [-0.121, 1.201, 13.452], [-5.944, 2.382, 15.705], [-1.107, 4.992, 15.589], [-6.008, 4.99, 15.656], [-1.083, 2.387, 15.672], [-8.345, 1.076, 15.62], [-3.516, 3.67, 15.674], [-8.4, 3.726, 15.642], [-3.513, 1.052, 15.65], [-4.395, 4.994, 17.953], [-9.247, 2.39, 17.968], [-4.393, 2.381, 17.958], [-9.271, 5.002, 17.95], [-6.833, 3.7, 17.961], [-1.959, 1.076, 17.937], [-6.824, 1.081, 17.968], [-1.967, 3.698, 17.938]]}}], "notes_on_the_results": {"known_limit": "This design's search didn't favour stoichiometric faces.", "notes": ["in cell 1 one or more of the contact's atoms have at least four O neighbours, as in their oxide, which the mixed layer's thickness can miss; the barrier is that of this reacted interface", "in cell 1 the two interfaces together hold much more O than the semiconductor's formula gives, as the search could add and remove atoms; a real contact with less O to draw on could have another barrier", "the chemical potentials given are in the middle of the range that the two crystals allow; the search could add or remove atoms at those, as if from a reservoir, and the interface energy includes what that gained; had the two crystals been their only source, with pure elements left over, the same cells would give about 1.8 J/m², or less if those elements reacted in turn", "at electron barriers under 0.37 eV the Fermi level is inside r²SCAN's own conduction band, whose electrons may hold the barrier up", "in its cell the two crystals have mixed, so the interface isn't abrupt: the barrier there is that of the mixed layer found, and not of the contact's own crystal and face, and the interface energy includes the heat of that reaction, as far as this thin cell and short search let it go"]}, "run_times": ["structure search with the learned potential PET-MAD (137 atoms): 476 s on 16 vCPUs (Intel Xeon).", "r²SCAN relaxation in our DFT code (137 atoms): 912 s on 16 vCPUs (Intel Xeon).", "r²SCAN single point in our DFT code (137 atoms): 929 s on 16 vCPUs (AMD EPYC)."]}